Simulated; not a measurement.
{"formula": "C34H24F6MnN4O8", "space_group": "P-1", "property": "Bader charges", "method": {"name": "r²SCAN+rVV10, with Bader's analysis of the density", "program": "our DFT code", "known_error": "In our tests on over 100 crystals, our DFT code's and VASP's mean charges of an element differed by 0.01 e in the median, and by about 0.3 e at most, in perchlorates, where our DFT code's match a calculation with all the electrons."}, "notes": ["Sites are numbered by element in the order of the structure's list, and are given only where an element's atoms differ by 0.05 e or more.", "A Bader charge is not an oxidation state: in a salt it's usually smaller, and in an alloy it also counts how the atoms share the space.", "Our own script averages the atoms' charges, and gives any maximum of the density on a bond between two like atoms of a non-metal or metalloid to those atoms.", "The remaining notes are on the crystal's structure and ground state.", "Without a U, the gap in r²SCAN+rVV10 of a compound with moments on an open d shell can be several times too narrow.", "r²SCAN+rVV10 can choose the wrong magnetic order, or give one to a crystal that really has none."], "caution": "The crystal's structure or ground state is in some doubt; see the notes after the results.", "structure": {"cell": {"a": 6.853, "b": 8.218, "c": 13.623, "alpha": 78.5, "beta": 84.56, "gamma": 80.77}, "sites": [["N", "2i", 0.0243, 0.7529, 0.1122], ["N", "2i", 0.2554, -0.0057, 0.4595], ["H", "2i", 0.0387, 0.1268, 0.7674], ["H", "2i", 0.0369, 0.6164, 0.361], ["H", "2i", 0.0907, 0.609, 0.0027], ["H", "2i", 0.1266, 0.1296, 0.2226], ["H", "2i", 0.1724, 0.3419, 0.1188], ["H", "2i", 0.215, 0.4092, 0.4481], ["H", "2i", 0.2217, 0.8723, 0.3454], ["H", "2i", 0.2894, 0.1384, 0.5624], ["H", "2i", 0.2892, 0.809, 0.5263], ["H", "2i", 0.3611, 0.1063, 0.0555], ["H", "2i", 0.3587, 0.9234, 0.0403], ["H", "2i", 0.4397, 0.4483, 0.9282], ["Mn", "1a", 0, 0, 0], ["C", "2i", 0.011, 0.7524, 0.211], ["C", "2i", 0.0539, 0.6079, 0.2822], ["C", "2i", 0.0796, 0.6055, 0.0829], ["C", "2i", 0.1122, 0.4534, 0.2518], ["C", "2i", 0.1236, 0.4552, 0.1487], ["C", "2i", 0.1607, 0.2955, 0.3239], ["C", "2i", 0.1646, 0.1399, 0.2962], ["C", "2i", 0.2073, 0.2943, 0.4219], ["C", "2i", 0.214, -0.0055, 0.3656], ["C", "2i", 0.2522, 0.1424, 0.4865], ["C", "2i", 0.325, 0.7866, 0.8916], ["C", "2i", 0.3284, 0.7322, 0.7162], ["C", "2i", 0.3409, 0.6284, 0.6454], ["C", "2i", 0.362, 0.6726, 0.8166], ["C", "2i", 0.3901, 0.4567, 0.6822], ["C", "2i", 0.4119, 0.5002, 0.8503], ["C", "2i", 0.4229, 0.3948, 0.7823], ["O", "2i", 0.1621, 0.8837, 0.887], ["O", "2i", 0.2756, 0.0193, 0.0633], ["O", "2i", 0.3061, 0.6806, 0.5492], ["O", "2i", 0.4483, 0.7717, 0.9567], ["F", "2i", 0.2845, 0.8987, 0.682], ["F", "2i", 0.3988, 0.3492, 0.6193], ["F", "2i", 0.4641, 0.2276, 0.8115]], "relaxed_in": "r²SCAN+rVV10", "starting_structure": "a measured one from the Crystallography Open Database"}, "values": {"mean_charges_e": {"N": -1.33, "H": 0.23, "Mn": 1.57, "C": 0.37, "O": -1.26, "F": -0.68}, "charges_of_unlike_sites_e": {"H1": 0.11, "H2": 0.07, "H3": 0.07, "H4": 0.11, "H5": 0.08, "H6": 0.08, "H7": 0.07, "H8": 0.11, "H9": 0.64, "H10": 0.63, "H11": 0.63, "H12": 0.13, "C1": 0.54, "C2": -0.03, "C3": 0.55, "C4": 0.0, "C5": -0.01, "C6": -0.01, "C7": -0.02, "C8": -0.02, "C9": 0.55, "C10": 0.55, "C11": 1.75, "C12": 0.51, "C13": 0.73, "C14": 0.02, "C15": 0.56, "C16": 0.02, "C17": 0.54, "O1": -1.28, "O2": -1.27, "O3": -1.22, "O4": -1.28}, "mean_basin_volumes_Å3": {"N": 14.5, "H": 5.0, "Mn": 10.2, "C": 9.3, "O": 16.8, "F": 15.6}}, "ground_state": {"method": "r²SCAN+rVV10", "program": "our DFT code", "energy_above_hull_meV_per_atom": 291, "magnetic_order": "ferromagnetic", "kind_of_order_is_decided_in_this_method": false}, "notes_on_the_results": {"notes": ["The remaining notes are on the crystal's structure and ground state.", "Its volume ends 7% smaller than in the measured structure from which it began. The calculation leaves out thermal and zero-point expansion.", "The magnetic order is undecided, since the lowest states are too close to rank with confidence."]}, "run_times": {"this_property": ["Our DFT code, r²SCAN+rVV10 single point with Bader charges (77 atoms, 64 k-points, spin-polarised): 4.3 min on 16 vCPUs (Intel Xeon)."]}}